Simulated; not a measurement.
{"formula": "K2BaThTe4", "space_group": "P2/m", "property": "spin–orbit splittings at the band edges", "method": {"name": "r²SCAN with spin–orbit coupling", "program": "dft", "known_error": "In our tests on 11 semiconductors with no atom heavier than tellurium, r²SCAN's split-off energies were typically 5% under the measured ones (in Carrier and Wei, arXiv:cond-mat/0403409), while its gaps are usually too narrow, and its spin splittings have had only one test against measurement (Sakano et al., arXiv:1205.3005)."}, "notes": ["The bands, and so the gap, were made self-consistent with spin–orbit coupling, with no atom moved.", "The crystal has an inversion, which with time reversal keeps every level twofold, so no band's spins are split.", "The remaining notes are on the crystal's structure and ground state.", "The gap in r²SCAN+rVV10 is typically 20 to 30% too narrow, by our tests.", "With spin–orbit coupling a gap in r²SCAN+rVV10 is usually too narrow, so it needn't be nearer the real one than the gap without."], "values": {"r²SCAN_gap_without_the_coupling_eV": 1.71, "r²SCAN_gap_with_the_coupling_eV": 1.53, "valence_top_at": "Γ", "conduction_bottom_at": "Γ", "valence_spin_splitting_meV": 0, "valence_spin_splitting_coefficient_α_eV_Å": 0, "conduction_spin_splitting_meV": 0, "conduction_spin_splitting_coefficient_α_eV_Å": 0}, "structure": {"cell": {"a": 8.385, "b": 4.743, "c": 8.489, "beta": 108.45}, "sites": [["K", "1a", 0, 0, 0], ["K", "1e", 0.5, 0.5, 0], ["Ba", "1f", 0, 0.5, 0.5], ["Th", "1g", 0.5, 0, 0.5], ["Te", "2m", 0.271, 0, 0.7258], ["Te", "2n", 0.2824, 0.5, 0.2815]], "relaxed_in": "r²SCAN+rVV10", "starting_structure": "a calculated one from the Alexandria database"}, "ground_state": {"method": "r²SCAN+rVV10", "program": "dft", "energy_above_hull_meV_per_atom": 26, "magnetic_order": "none"}, "notes_on_the_results": {"notes": ["Without the coupling, the valence edge at Γ has three levels within 299 meV. With it, the second pair of levels there lies 216 meV lower than the first, and the third 763 meV lower. The closest fit to one threefold level has a split-off energy of 621 meV. That doesn't count as a value, since without the coupling another level lies 642 meV lower, and the coupling here may be strong enough to mingle the two.", "Without the coupling, the conduction edge isn't a threefold level that lies clear of the other bands, so it gets no split-off energy."]}, "run_times": {"this_property": ["r²SCAN single point, 2 runs (8 atoms): 10 s (32 k-points) and 24 s (120 k-points) on 4 vCPUs (Intel Xeon).", "r²SCAN single point with band energies (8 atoms, 32 k-points, bands at 88 k-points): 11 s on 16 vCPUs (Intel Xeon).", "r²SCAN single point with band energies (8 atoms, 32 k-points, bands at 11 k-points): 14 s on 4 vCPUs (Intel Xeon).", "r²SCAN+SOC single point with band energies (8 atoms, 32 k-points, with a search for the band edges over many further k-points): 19 s on 16 vCPUs (Intel Xeon).", "Together these used 11 vCPU-minutes."]}}